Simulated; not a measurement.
{"formula": "Nd5CuBi3", "space_group": "P6_3/mcm", "property": "magnetic ground state among collinear orders", "method": {"name": "r²SCAN+rVV10", "program": "our DFT code", "known_error": "On metals with no moment on V to Ni or in an f shell in our tests, it told rightly whether a magnet has a net moment or is an antiferromagnet in 4 of 7, gave moments to 7 of 18 that have no magnetic order, and made weak magnets' moments several times too large. Its competing phases and elements may have used any of our builds. Put on one zero, their energies agreed within 0.13 meV per atom in nine of ten, but about one magnetic run in fifty ended in another state."}, "notes": ["The moments are spins alone, and a site's is that within a sphere whose radius is about 0.4 of its atom's shortest bond.", "A label such as Nd1 counts that element's sites, in the structure's order.", "The values with spin–orbit coupling rest on a further run, with no atom moved and the spins started along c. All the others leave it out. That run, and the one without it on the same k-points, are VASP's in r²SCAN, since our DFT code can't add it with our PAW files that hold 4f electrons in the core. VASP's hold them there too.", "The polarisation is averaged over about 0.1 eV.", "Nd is calculated as trivalent, with its 4f electrons held in the core, so their moment and levels are left out. Its PAW file is pslibrary's, regenerated with an added f projector that was set by agreement with VASP.", "The ground state's values with spin–orbit coupling are our DFT code's without it, plus the changes that VASP finds in r²SCAN, since our DFT code can't add it with our PAW files that hold 4f electrons in the core."], "caution": "Some of these results are doubtful; see the notes after them.", "structure": {"cell": {"a": 9.574, "c": 6.53}, "sites": [["Nd", "4d", "1/3", "2/3", 0], ["Nd", "6g", 0.2556, 0, 0.25], ["Cu", "2b", 0, 0, 0], ["Bi", "6g", 0.6162, 0, 0.25]], "relaxed_in": "r²SCAN+rVV10", "starting_structure": "a calculated one from the Materials Project"}, "values": {"magnetic_order_without_4f_moments": "ferromagnetic", "kind_of_order_is_decided_in_this_method": false, "net_moment_without_4f_moments_μB_per_formula_unit": 0.93, "magnetisation_without_4f_moments_T": 0.042, "site_moments_without_4f_moments_μB": {"Nd1": 0.05, "Nd2": 0.08, "Cu": 0.07}, "spin_polarisation_at_fermi_level_percent_without_4f_moments": 6, "with_spin_orbit": {"sizes_of_spin_moments_without_4f_moments_μB": {"Nd": 0.16}, "net_spin_moment_without_4f_moments_μB_per_formula_unit": 1.92}, "without_it_on_the_same_k_points": {"sizes_of_spin_moments_without_4f_moments_μB": {"Nd": 0.16}, "net_spin_moment_without_4f_moments_μB_per_formula_unit": 1.93}, "list_of_orders": [{"order": "parallel spins", "energy_meV_per_magnetic_atom": 0}, {"order": "no moments", "energy_meV_per_magnetic_atom": 1.1}]}, "ground_state": {"method": "r²SCAN+rVV10", "program": "our DFT code", "energy_above_hull_meV_per_atom": 19}, "notes_on_the_results": {"notes": ["By their coarse meshes of k-points, the list's energies can be several meV off.", "Its only moments lie outside the 4f shells of Nd. The real crystal's order would be set by the 4f moments, which are left out.", "The magnetic order is undecided, since the lowest states are too close to rank with confidence. One of them has no moments, and the values are for another. DFT often gives a metal weak moments, outside its 4f shells, that the real one lacks, so this one's may not be real. In the real crystal, ordered 4f spins can induce such weak moments, and set their order.", "This is the lowest state found from seven collinear starts. The list's distances and energies, per Nd or Cu atom, are from rougher runs with fewer k-points, on the structure relaxed from parallel spins. With the two compared states relaxed and with the full k-points, the best other state lies 1.9 meV per Nd or Cu atom higher.", "Its states at the Fermi level have no value with spin–orbit coupling, since the ground state and the further runs with it and without it don't all have the same net moment, which may or may not be the coupling's doing."]}}